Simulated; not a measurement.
{"formula": "Sc6Pd2S", "space_group": "P2_1/c", "property": "magnetic ground state among collinear orders", "method": {"name": "r²SCAN", "program": "dft", "known_error": "On metals with no moment on V to Ni or in an f shell in our tests, it told rightly whether a magnet has a net moment or is an antiferromagnet in 4 of 7, gave moments to 7 of 18 that have no magnetic order, and made weak magnets' moments several times too large. Its competing phases and elements may have used any of our builds. Put on one zero, their energies agreed within 0.13 meV per atom in nine of ten, but about one magnetic run in fifty ended in another state."}, "notes": ["The moments are spins alone, and a site's is that within a sphere whose radius is about 0.4 of its atom's shortest bond.", "A label such as Sc1 counts that element's sites, in the structure's order.", "The polarisation is averaged over about 0.1 eV."], "caution": "Some of these results are doubtful; see the notes after them.", "values": {"magnetic_order": "ferromagnetic", "kind_of_order_is_decided_in_this_method": false, "net_moment_μB_per_formula_unit": 1.54, "magnetisation_T": 0.094, "site_moments_μB": {"Sc1": 0.1, "Sc2": 0.11, "Sc3": 0.1, "Pd": 0.04}, "spin_polarisation_at_fermi_level_percent": 9, "list_of_orders": [{"order": "parallel spins", "energy_meV_per_magnetic_atom": 0}, {"order": "no moments", "energy_meV_per_magnetic_atom": 2.8}]}, "structure": {"cell": {"a": 6.065, "b": 6.727, "c": 10.994, "beta": 121.92}, "sites": [["Sc", "4e", 0.1201, 0.0371, 0.2571], ["Sc", "4e", 0.2416, 0.6706, 0.061], ["Sc", "4e", 0.4029, 0.19, 0.0646], ["Pd", "4e", 0.3095, 0.1052, 0.7558], ["S", "2a", 0, 0, 0]], "relaxed_in": "r²SCAN", "starting_structure": "a calculated one from the Alexandria database"}, "ground_state": {"method": "r²SCAN", "program": "dft", "energy_above_hull_meV_per_atom": 77}, "notes_on_the_results": {"notes": ["By their coarse meshes of k-points, the list's energies can be several meV off.", "The magnetic order is undecided, since the lowest states are too close to rank with confidence. One of them has no moments, and the values are for another. The pairs that S bridges at over 140° are Sc–S–Sc at 5.01 to 5.09 Å (180°). DFT often gives a metal weak moments that the real one lacks, so this one's may not be real.", "No state is clearly lower than this one, of those found from 11 collinear starts. The list's distances and energies, per Sc, are from rougher runs with fewer k-points, on the structure relaxed from parallel spins. With the two compared states relaxed and with the full k-points, the best other state lies 1.1 meV per Sc higher. One rougher run, whose opposed spins are slight within the atomic spheres, ended 0.4 meV per Sc above parallel spins, and isn't counted among the other states."]}}